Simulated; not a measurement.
{"reaction": "Sn(nacnac)2 → Sn(nacnac) + nacnac", "what": "Loss of nacnac from bis(N,N'-dimethyl-2,4-pentanediiminato)tin as a radical, in the gas", "ligands": {"nacnac": "N,N'-dimethyl-2,4-pentanediiminato"}, "about": "Each species is calculated as one uncharged molecule in vacuum, in its lowest form found, whatever its form in a real solid, liquid or vapour. Molecules are chosen to fill series, and some have never been made.", "series": ["Loss of nacnac from M(nacnac)2 as a radical, in the gas", "Loss of X from SnX2 as a radical, in the gas"], "method": {"program": "The DFT code, in Gaussian basis sets, with all electrons and scalar relativity (X2C).", "structures": "Shapes, conformers and spins were searched with the learned potential OrbMol-v2. The lowest few of each spin were then relaxed in PBE0-D3(BJ), which also gave the harmonic vibrations. That used x2c-TZVPPall on C and H, and the energies' basis on other atoms.", "energies": "Single points on those structures, each with a search for lower electronic states, in x2c-TZVPPall (quadruple zeta from K on) with added diffuse functions, and with no counterpoise correction. Open shells are unrestricted, and so is a singlet where that lowers it. Each species has the spin that is lowest in ωB97M-V, which is the main method. ωB97M(2) is a double hybrid.", "thermal_terms": "An ideal gas at 1 bar, of rigid rotors with PBE0-D3(BJ)'s unscaled harmonic vibrations. The entropy of modes under about 100 cm⁻¹ is damped by Grimme's formula. Only one conformer counts, so entropies and free energies of floppy molecules are rough. All the methods share these terms, and the spin–orbit shift.", "charges_and_bond_orders": "Intrinsic charges and spin populations come from the DFT code's own form of intrinsic atomic orbitals, and bond orders are Wiberg–Mayer indices in similar orbitals.", "spin_orbit_coupling": "Its shift is that of self-consistent two-component PBE0, in a triple-zeta basis with spin–orbit core potentials on heavy atoms. A light degenerate radical has its first-order lowering instead, and a free F, Cl or Br atom has its hydride's shift plus that lowering (an atom's from the DFT code's built-in PBE atom)."}, "check_against_measurements": "This reaction counts as unchecked, as the check had too few cases like it. On 36 measured main-group bond enthalpies (nearly all to H, halogens or alkyls, and none of them to Ga or In), ωB97M-V is off by a mean of 10 kJ/mol (3.1%), and passes the marks that were set beforehand.", "check_of_the_search": "Of 139 random reactions that were searched again, with 2.5 times the effort and other random starts, 0 of 263 species and 2 of 32 saddles came out over 4 kJ/mol lower. The largest fall in a barrier was 41 kJ/mol (13%). The reaction enthalpies moved by a mean of 0.1 kJ/mol (0.04%). That leaves out 1 whose repeat hadn't ended.", "products_less_reactants": {"enthalpy_at_298_K_kJ_per_mol": {"ωB97M-V": 298.2, "PBE0-D3(BJ)": 279.6, "r²SCAN-D4": 279.3, "ωB97M(2)": 307.7}, "agreement": "The 4 values agree on its sign. They span 28 kJ/mol, or 10% of ωB97M-V's.", "its_parts_kJ_per_mol": {"ωB97M-V electronic energy": 309.6, "spin–orbit shift": -1.1, "PBE0-D3(BJ) zero-point energy": -13.3, "heating to 298 K": 3.0}, "PBE0-D3(BJ)_entropy_at_298_K_J_per_mol_K": 245, "ωB97M-V_Gibbs_energy_at_1_bar_kJ_per_mol": {"298 K": 225, "500 K": 176, "700 K": 129}, "D3(BJ)_dispersion's_part_of_PBE0's_value_kJ_per_mol": 43.9}, "the_broken_bond_in_PBE0-D3(BJ)": {"ligand": "nacnac", "binds": "by 2 of its 2 possible donor atoms", "distances_Å": {"Sn–N": [2.198, 2.34]}, "sum_of_those_bonds'_orders": 0.97, "ligand's_intrinsic_charge_e": -0.35, "ligand's_Bader_charge_e": -0.63, "electronic_energy_to_part_the_unrelaxed_fragments_kJ_per_mol": 357, "their_relaxation_afterwards_kJ_per_mol": {"the rest": -19, "the ligand": -49}}, "ceilings_on_the_rate": {"method": "A rough ceiling, as no path was searched: the equilibrium constant, times the rate at which the two products would rejoin if every collision of hard spheres 5 Å across did so, and at most kT/h. A barrier to rejoining, a change of spin or the need to line up makes the real rate lower, perhaps by powers of ten. It's the forward rate alone, in the high-pressure limit, so a small molecule at a reactor's pressure can be far slower, and a surface far faster. The rates aren't checked against measurements, and an error of 10 kJ/mol changes one 8-fold at 300 °C. The methods share their entropies, whose error can be tenfold too, and isn't in the spread.", "200 °C": {"log10_of_the_rate_per_s": {"ωB97M-V": -10.6, "PBE0-D3(BJ)": -8.5, "r²SCAN-D4": -8.5, "ωB97M(2)": -11.6}, "spread_across_methods_in_powers_of_ten": 3.1, "in_ωB97M-V": {"set_by": "the products' parting", "ΔH_kJ_per_mol": 297, "log10_of_the_prefactor_of_exp(−ΔH/RT)_per_s": 22.2}}, "300 °C": {"log10_of_the_rate_per_s": {"ωB97M-V": -4.9, "PBE0-D3(BJ)": -3.2, "r²SCAN-D4": -3.2, "ωB97M(2)": -5.8}, "spread_across_methods_in_powers_of_ten": 2.6, "in_ωB97M-V": {"set_by": "the products' parting", "ΔH_kJ_per_mol": 296, "log10_of_the_prefactor_of_exp(−ΔH/RT)_per_s": 22.0}}, "400 °C": {"log10_of_the_rate_per_s": {"ωB97M-V": -0.9, "PBE0-D3(BJ)": 0.5, "r²SCAN-D4": 0.5, "ωB97M(2)": -1.7}, "spread_across_methods_in_powers_of_ten": 2.2, "in_ωB97M-V": {"set_by": "the products' parting", "ΔH_kJ_per_mol": 294, "log10_of_the_prefactor_of_exp(−ΔH/RT)_per_s": 21.9}}}, "species": [{"species": "Sn(nacnac)2", "name": "bis(N,N'-dimethyl-2,4-pentanediiminato)tin", "formula": "C14H26N4Sn", "spin": "singlet", "spins_tried": ["singlet", "triplet"], "starts_relaxed": {"by the learned potential": 38, "by DFT, until clearly higher": 2}, "in_PBE0-D3(BJ)": {"bonds_to_the_centre": [{"ligand": "nacnac", "count": 2, "binds": "by 2 of its 2 possible donor atoms", "distances_Å": {"Sn–N": [2.198, 2.34]}, "sum_of_those_bonds'_orders": 0.97, "ligand's_intrinsic_charge_e": -0.35}], "angles_degrees": {"N–Sn–N": [78, 82, 93, 151]}, "centre's_charge_e": {"intrinsic": 0.7, "Bader": 1.26}, "dipole_moment_D": 1.8, "highest_filled_level_eV": -5.22, "orbital_gap_eV": 4.66, "zero_point_energy_kJ_per_mol": 1017.2, "entropy_at_298_K_J_per_mol_K": 651, "strongest_harmonic_infrared_bands_[cm⁻¹,km/mol]": [[1546, 496], [1579, 410], [1631, 181], [1641, 377], [2992, 192]], "atoms_Å": "Sn 0.000 0.000 0.000; C 2.566 2.704 2.756; C 1.792 1.525 2.234; N 1.676 1.332 0.944; C 2.380 2.195 0.031; C 1.249 0.647 3.188; C 0.794 -0.654 2.964; C 0.604 -1.517 4.180; N 0.560 -1.176 1.771; C 0.330 -2.600 1.674; H 3.619 2.627 2.473; H 2.509 2.765 3.841; H 2.193 3.639 2.330; H 2.072 3.246 0.108; H 3.466 2.163 0.176; H 2.176 1.868 -0.991; H 1.361 0.937 4.223; H 0.749 -0.938 5.089; H -0.400 -1.947 4.191; H 1.314 -2.347 4.188; H 0.229 -2.878 0.625; H -0.584 -2.921 2.187; H 1.166 -3.174 2.083; C -3.633 -2.462 1.499; C -2.673 -1.326 1.282; N -1.955 -1.269 0.188; C -2.168 -2.242 -0.852; C -2.621 -0.335 2.278; C -2.079 0.946 2.155; C -2.461 1.941 3.215; N -1.295 1.341 1.164; C -1.007 2.751 1.033; H -4.424 -2.444 0.745; H -4.097 -2.405 2.481; H -3.129 -3.427 1.402; H -1.963 -3.270 -0.528; H -3.191 -2.221 -1.243; H -1.495 -2.020 -1.684; H -3.217 -0.514 3.162; H -3.068 2.747 2.796; H -1.570 2.396 3.651; H -3.034 1.461 4.005; H -0.416 2.914 0.131; H -0.433 3.150 1.877; H -1.920 3.345 0.934"}}, {"species": "Sn(nacnac)", "name": "(N,N'-dimethyl-2,4-pentanediiminato)tin", "formula": "C7H13N2Sn", "spin": "doublet", "⟨S²⟩_in_ωB97M-V": 0.755, "spins_tried": ["doublet", "quartet"], "starts_relaxed": {"by the learned potential": 50, "by DFT, until clearly higher": 2}, "in_PBE0-D3(BJ)": {"bonds_to_the_centre": [{"ligand": "nacnac", "count": 1, "binds": "by 2 of its 2 possible donor atoms", "distances_Å": {"Sn–N": [2.192, 2.192]}, "sum_of_those_bonds'_orders": 1.25, "ligand's_intrinsic_charge_e": -0.21}], "angles_degrees": {"N–Sn–N": [86]}, "centre's_charge_e": {"intrinsic": 0.21, "Bader": 0.57}, "centre's_intrinsic_spin_population": 0.93, "dipole_moment_D": 2.84, "highest_filled_level_eV": -3.39, "orbital_gap_eV": 2.5, "zero_point_energy_kJ_per_mol": 507.5, "entropy_at_298_K_J_per_mol_K": 460, "strongest_harmonic_infrared_bands_[cm⁻¹,km/mol]": [[1393, 104], [1419, 229], [1534, 334], [1640, 410], [3018, 120]], "atoms_Å": "Sn 0.000 0.000 0.000; C 1.582 2.176 -3.670; C 1.518 1.267 -2.476; N 0.403 1.216 -1.778; C -0.726 2.029 -2.173; C 2.676 0.529 -2.193; C 2.922 -0.388 -1.163; C 4.287 -1.015 -1.139; N 2.053 -0.730 -0.235; C 2.428 -1.693 0.777; H 0.816 1.910 -4.403; H 1.398 3.213 -3.379; H 2.555 2.121 -4.151; H -1.085 1.783 -3.177; H -0.498 3.099 -2.145; H -1.553 1.855 -1.482; H 3.502 0.693 -2.869; H 4.900 -0.646 -1.957; H 4.798 -0.799 -0.198; H 4.217 -2.102 -1.222; H 2.687 -2.666 0.350; H 3.273 -1.351 1.384; H 1.586 -1.850 1.454"}}, {"species": "nacnac", "name": "the neutral radical of the N,N'-dimethyl-2,4-pentanediiminato ligand", "formula": "C7H13N2", "smiles": "C[N]C(C)=CC(C)=NC", "spin": "doublet", "⟨S²⟩_in_ωB97M-V": 0.799}], "run_times": ["search over shapes, conformers and spins, with the learned potential OrbMol-v2, 3 runs (22 to 45 atoms): 84 to 721 s each on 4 vCPUs (AMD EPYC).", "PBE0-D3(BJ) relaxations and vibrations, in the DFT code (45 atoms): 664 s on 32 vCPUs (AMD EPYC).", "single points in four functionals, with PBE0's charges and bond orders, in the DFT code (45 atoms): 308 s on 32 vCPUs (AMD EPYC).", "PBE0-D3(BJ) relaxations and vibrations, in the DFT code, 2 runs (22 to 23 atoms): 94 to 631 s each on 8 vCPUs (AMD EPYC).", "single points in four functionals, with PBE0's charges and bond orders, in the DFT code, 2 runs (22 to 23 atoms): 58 to 307 s each on 8 vCPUs (AMD EPYC).", "PBE0 single points without and with spin–orbit coupling, in the DFT code (45 atoms): 60 s on 16 vCPUs (AMD EPYC).", "PBE0 single points without and with spin–orbit coupling, in the DFT code, 2 runs (22 to 23 atoms): 46 to 181 s each on 8 vCPUs (AMD EPYC).", "PBE0-D3(BJ) single points of the two unrelaxed fragments, in the DFT code (23 atoms): 22 s on 16 vCPUs (AMD EPYC)."]}